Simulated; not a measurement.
{"formula": "SrIrSi3", "space_group": "I4mm", "property": "relaxed structure and formation energy", "method": {"name": "r²SCAN", "program": "dft", "known_error": "On alloys and other crystals with few anions or none in our tests, it missed measured formation enthalpies by 0.05 eV per atom and volumes by 1.5% on average. Its competing phases and elements may have used one too. Put on one zero, their energies agreed within 0.13 meV per atom in nine of ten, but about one magnetic run in fifty ended in another state."}, "notes": ["A learned potential took the relaxation's first steps, and DFT finished it. No distortion of lower symmetry was looked for, except any that an order of spins or orbitals brings, so the crystal may be unstable against one.", "The values with spin–orbit coupling rest on a further run, with no atom moved. All the others leave it out.", "The hull is built from a list of measured and predicted phases of these elements, in the same method. Most of those were relaxed by a learned potential and then loosely by DFT, which in a few left the potential's cell as it was.", "In our tests the cohesive energies of 22 transition metals missed by 0.4 eV per atom on average, and a compound carries its elements' errors in proportion.", "The states at the Fermi level are averaged over about 0.1 eV.", "A label such as Si1 counts that element's sites, in the structure's order.", "The formation energy is relative to fcc Sr (ferromagnetic in r²SCAN, unlike the real metal; the moments lower it by about 8 meV per atom), fcc Ir and diamond Si.", "Our list of phases has no other structure of this formula, so none was compared."], "structure": {"cell": {"a": 4.285, "c": 9.929}, "sites": [["Sr", "2a", 0, 0, 0], ["Ir", "2a", 0, 0, 0.3511], ["Si", "2a", 0, 0, 0.5924], ["Si", "4b", 0, 0.5, 0.2435]], "relaxed_in": "r²SCAN", "before_relaxation": {"source": "a calculated one, made by putting other elements into a structure from the Materials Project or the Crystallography Open Database and relaxing it with the learned potential PET-OMat", "space_group": "I4mm", "cell": {"a": 4.303, "c": 9.969}, "sites": [["Sr", "2a", 0, 0, 0], ["Ir", "2a", 0, 0, 0.3519], ["Si", "2a", 0, 0, 0.5948], ["Si", "4b", 0, 0.5, 0.2435]]}}, "values": {"formation_energy_eV_per_atom": -0.645, "energy_above_hull_meV_per_atom": 0, "cohesive_energy_eV_per_atom": 5.23, "band_gap_eV": 0.0, "states_at_fermi_level_per_eV_per_atom": 0.35, "unenhanced_sommerfeld_coefficient_mJ_per_K2_per_mol_of_atoms": 0.82, "density_g_per_cm3": 6.63, "volume_Å3_per_atom": 18.23, "magnetic_order": "none", "formation_energy_with_spin_orbit_eV_per_atom": -0.64, "band_gap_with_spin_orbit_eV": 0.0, "states_at_fermi_level_with_spin_orbit_per_eV_per_atom": 0.36, "dimensions_of_bonding": 3, "is_polar": true, "nearest_neighbours_Å": {"Ir–Si": 2.39, "Sr–Si": 3.17}, "neighbours": {"Sr": "12 Si (4 at 3.17, 4 at 3.23 and 4 at 3.33 Å) and 4 Ir at 3.37 Å", "Ir": "5 Si (4 at 2.39 and 1 at 2.40 Å) and 4 Sr at 3.37 Å", "Si1": "1 Ir at 2.40 Å, 4 Si at 2.62 Å and 4 Sr at 3.17 Å", "Si2": "2 Ir at 2.39 Å, 2 Si at 2.62 Å and 4 Sr (2 at 3.23 and 2 at 3.33 Å) [4 more Si at 3.03 Å]"}, "lowest_mixture_of_other_formulas": [{"formula": "SrIr3Si7", "space_group": "R-3c", "share_of_atoms": 0.55, "formation_energy_eV_per_atom": -0.604, "structure_is_by_analogy": true}, {"formula": "Sr3IrSi5", "space_group": "P-62m", "share_of_atoms": 0.45, "formation_energy_eV_per_atom": -0.624, "structure_is_from": "our own calculations"}], "energy_above_that_mixture_meV_per_atom": -32}, "notes_on_the_results": {"notes": ["The relaxed crystal is itself among the listed phases, one built by analogy with a form of SrIrGe₃.", "No lower state came from starting with parallel or opposed spins."]}, "run_times": {"relaxation_and_ground_state": ["r²SCAN single point, 10 runs: from 6 s (5 atoms, 8×8×8 k-mesh, light settings) to 21 s (10 atoms, 216 k-points, spin-polarised, light settings) on 4 vCPUs (AMD EPYC), summing to 1.8 min.", "r²SCAN single point (10 atoms, 256 k-points, spin-polarised, light settings): 10 s on 16 vCPUs (AMD EPYC).", "r²SCAN relaxation, 2 runs (5 atoms): 12 s (400 k-points, 5 steps) and 35 s (972 k-points, 4 steps) on 4 vCPUs (AMD EPYC).", "r²SCAN single point with band energies (5 atoms, 512 k-points, bands at 210 k-points): 14 s on 4 vCPUs (AMD EPYC).", "r²SCAN single point with density of states (5 atoms, 243 k-points, 1,944-point k-mesh for the density of states): 17 s on 4 vCPUs (AMD EPYC).", "r²SCAN+SOC single point with density of states (5 atoms, 243 k-points, 1,944-point k-mesh for the density of states): 14 s on 16 vCPUs (AMD EPYC).", "Together these used 19 vCPU-minutes."]}}